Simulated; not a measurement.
{"fragment": "Al(iPr-amd)", "formula": "AlC8H17N2", "abbreviations": {"iPr-amd": "N,N'-diisopropylacetamidinate, C8H17N2"}, "face": "Cu(111)", "about": "Part of a network of reactions for the thermal atomic layer deposition of Cu on itself. The slab was cut from the crystal at rev-vdW-DF2's lattice (a = 3.608 Å), and is 6.2 Å thick, with its lowest 50% of atoms held. In rev-vdW-DF2's tests of this slab with Cl, CO and an adatom, a finer k-mesh than the energies' moved an energy of adsorption by up to 0.02 eV (1.4%), a wider cell (where the site was the same) by 0.03 eV (2.2%), and more held layers by 0.04 eV (3.0%), where the percentages are of those energies' mean size.", "method": "Plane-wave PAW DFT. rev-vdW-DF2 made the structures and vibrations, from starts that learned potentials proposed, and r²SCAN+rVV10, optB88-vdW and RPBE are single points on those structures. optB88-vdW is close kin to rev-vdW-DF2, so their agreement shows little, and RPBE has no dispersion, so it binds large fragments too weakly. A star marks what is adsorbed. Each fragment is alone in its cell on a clean face, where a film that grows is crowded and rough. Energies are electronic, with no zero-point energy unless they say so. The slab is Cu100, with its lowest 50 atoms held, in a cell of 1.41 nm² by 25 Å, with a dipole correction. Its k-mesh is 2×2 shifted for structures and 3×3 shifted for energies, which are extrapolated from a Gaussian smearing of 0.2 eV. Each energy had a search for lower electronic states. rev-vdW-DF2's also tested for a magnet, and the other methods have spin only where it found one. Free molecules and solids were relaxed in rev-vdW-DF2 too, in cells and meshes of their own, and each method has one cutoff for them and the slab. Atoms count as bonded within 1.22 times the sum of their covalent radii plus 0.1 Å, and hollows of different stacking aren't told apart. Wavenumbers are with the slab held still, so by the reduced mass the stretch of a bond to one of its atoms is too low, by up to about half where that atom is much the lighter.", "search": "The learned potential PET-MAD relaxed 112 starts, which were made by docking it at random sites. It then tried 96 changes to the lowest. Another learned potential relaxed 144 more starts. DFT relaxed 4 of the proposed structures.", "known_errors": ["Against 9 binding energies of H, O and small molecules on Ru, Rh and Ir, derived from measurements, the mean absolute error was 0.33 eV (29% of the mean size) in rev-vdW-DF2, 0.49 (43%) in r²SCAN+rVV10, 0.33 (29%) in optB88-vdW and 0.29 (25%) in RPBE. In rev-vdW-DF2, all of them were too strong. RPBE's error is mostly that of NH₃ and two alkanes, which it binds too weakly or not at all. In rev-vdW-DF2, 7 differences between them of over 0.2 eV (0.61 on average) were 25% off, and 100% had the right sign. So rev-vdW-DF2 missed our pass mark (0.2 eV and 25%, with differences under 50% off and 85% right in sign). Trends between faces are barely tested. No measured case had a halogen, a precursor or a large ligand, or was on Mo or a compound.", "In all 26 whole reactions that were checked against tabulated enthalpies (of metal halides, carbonyls and RuO₄), all four methods put the way from the gaseous precursor to the film too far uphill, by a mean 1.6 to 1.9 eV a molecule (47% to 57% of the mean size). Their spread doesn't show this error, and how it's shared among the steps is unknown.", "A random 75 early fragments were searched again, about three times as hard and from another seed. In rev-vdW-DF2 that found a state over 0.1 eV lower (3% of a mean formation energy) in 6 of them, by at most 0.8 eV. The larger ones among them had had about 50 to 65 starts on PET-MAD, where later ones have 112."], "formation_energy_eV": {"reaction": "Al(solid) + 8 CH4(g) + 2 NH3(g) → Al(iPr-amd)* + 10.5 H2(g)", "rev-vdW-DF2": 4.45, "r²SCAN+rVV10": 5.09, "optB88-vdW": 4.11, "RPBE": 7.34, "range": "3.23 eV, 62% of their mean size (0.98 eV without RPBE)", "signs": "agree"}, "in_rev-vdW-DF2": {"bonded": "Al to 3 Cu", "bonds_to_the_slab_Å": {"Al1–Cu(s)": [2.44, 2.49, 2.5]}, "own_bonds_Å": {"Al1–C6": 2.36, "C2–C6": 1.5, "Al1–N7": 1.94, "C6–N7": 1.34, "N7–C8": 1.46, "C8–C10": 1.53, "C8–C14": 1.53, "Al1–N18": 1.94, "C6–N18": 1.34, "N18–C19": 1.46, "C19–C21": 1.53, "C19–C25": 1.53}, "bader_charge_e": 0.94, "bader_charges_e": {"Al1": 1.81, "C2": 0.02, "C6": 0.98, "N7": -1.36, "C8": 0.39, "C10": 0.01, "C14": 0.02, "N18": -1.36, "C19": 0.39, "C21": 0.02, "C25": 0.01}, "work_function_eV": {"clean": 5.04, "with_it": 3.58}, "d_band_centre_of_the_bonded_atoms_when_clean_eV": -2.45, "largest_move_of_a_slab_atom_Å": 0.04, "wavenumbers_cm-1": "21 26 39 49 55 59 75 76 84 104 108 173 179 210 220 226 254 258 270 294 382 407 413 433 444 498 550 561 609 809 814 869 893 894 909 922 923 1008 1010 1060 1109 1115 1126 1150 1158 1234 1294 1296 1328 1333 1341 1342 1351 1360 1361 1403 1417 1419 1420 1420 1430 1432 1435 1440 1441 1468 1481 2887 2895 2905 2906 2915 2916 2961 2978 2978 2983 2984 3005 3006 3014 3016 3023 3064", "poses_and_their_eV_above_it_on_the_structures_mesh": [["Al to 3 Cu", 0.0], ["Al to 3 Cu", 0.02]], "structure_Å": "Al1 0.00 0.00 1.99; C2 0.54 -0.48 5.78; H3 1.62 -0.46 5.97; H4 0.08 0.31 6.39; H5 0.14 -1.44 6.11; C6 0.26 -0.24 4.32; N7 0.91 0.67 3.58; C8 1.98 1.53 4.06; H9 1.90 1.59 5.17; C10 3.35 0.97 3.70; H11 3.49 -0.05 4.10; H12 3.46 0.91 2.60; H13 4.16 1.61 4.09; C14 1.79 2.95 3.52; H15 0.80 3.36 3.80; H16 1.85 2.95 2.42; H17 2.57 3.62 3.90; N18 -0.64 -0.90 3.59; C19 -1.52 -1.96 4.08; H20 -1.60 -1.87 5.17; C21 -2.92 -1.78 3.50; H22 -3.61 -2.55 3.88; H23 -3.33 -0.79 3.74; H24 -2.90 -1.87 2.40; C25 -0.94 -3.34 3.74; H26 -0.85 -3.46 2.65; H27 0.06 -3.47 4.18; H28 -1.60 -4.14 4.11; Cu(s) 0.06 -1.51 0.01; Cu(s) -1.25 0.72 0.03; Cu(s) 1.32 0.70 -0.01"}, "run_times": ["a search for a fragment's poses with the learned potential PET-MAD (128 atoms): 1,325 s on 16 vCPUs (Intel Xeon).", "relaxations with a learned potential, and not DFT (128 atoms): 41 s on one shared H100.", "rev-vdW-DF2 relaxation of a slab, 5 runs (100 to 128 atoms): 52 to 1,148 s each on 16 vCPUs (AMD EPYC, Intel Xeon).", "rev-vdW-DF2 single point on a slab, with a search for lower electronic states, 3 runs (100 to 128 atoms): 39 to 1,261 s each on 16 vCPUs (AMD EPYC, Intel Xeon).", "r²SCAN+rVV10 single point on a slab, with a search for lower electronic states, 2 runs (100 to 128 atoms): 264 to 404 s each on 16 vCPUs (AMD EPYC).", "optB88-vdW single point on a slab, with a search for lower electronic states, 2 runs (100 to 128 atoms): 110 to 194 s each on 16 vCPUs (AMD EPYC, Intel Xeon).", "RPBE single point on a slab, with a search for lower electronic states, 2 runs (100 to 128 atoms): 118 to 236 s each on 16 vCPUs (Intel Xeon).", "rev-vdW-DF2 force constants of an adsorbate by finite differences in the DFT code, 5 runs (128 atoms): 1,562 to 4,110 s each on 16 vCPUs (Intel Xeon)."]}